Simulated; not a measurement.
{"formula": "CsTlSe4", "space_group": "Cm", "property": "band gap", "method": {"name": "HSE06, without phonons or spin–orbit coupling, but for the values that name the coupling", "program": "dft", "known_error": "In our tests on 27 semiconductors to which it gave under 1 eV, HSE06 missed the measured gap by 0.2 eV on average."}, "notes": ["HSE06's band edges were sought on its k-mesh, at points where the ground state's bands lie at or near their edges, and where its own levels pointed to a narrower gap. So a place that symmetry doesn't fix is usually taken from those bands, and is only rough.", "The change that spin–orbit coupling makes to the gap is from HSE06 made self-consistent with it.", "In our tests on 16 gaps under 4 eV, HSE06 with the coupling was 0.2 eV narrower than measured on average, and it can be 1 eV narrower in an ionic crystal.", "Coordinates of k are in the reciprocal axes of the conventional cell.", "The remaining notes are on the crystal's structure and ground state.", "The ground state's two gaps alone don't show whether spin–orbit coupling has inverted the bands."], "caution": "Some of these results are doubtful; see the notes after them.", "structure": {"cell": {"a": 11.188, "b": 5.312, "c": 8.176, "beta": 129.2}, "sites": [["Cs", "2a", 0, 0, 0], ["Tl", "2a", 0.2089, 0, 0.6556], ["Se", "2a", 0.4234, 0, 0.4206], ["Se", "2a", 0.5874, 0, 0.7896], ["Se", "2a", 0.6545, 0, 0.3856], ["Se", "2a", 0.8511, 0, 0.3322]], "relaxed_in": "r²SCAN+rVV10", "starting_structure": "a calculated one from the Alexandria database"}, "values": {"band_gap_eV": 0.36, "gap_type": "indirect", "valence_top_at": "zone-boundary point k = (0.5, 0.5, 0)", "conduction_bottom_at": "near k = (0.01, 0.5, −0.5)", "least_direct_gap_eV": 0.41, "least_direct_gap_at": "zone-boundary point k = (0.5, 0.5, 0)", "band_gap_with_spin_orbit_eV": 0.22, "gap_type_with_spin_orbit": "indirect, but nearly direct", "least_direct_gap_with_spin_orbit_eV": 0.23}, "ground_state": {"method": "r²SCAN+rVV10", "program": "dft", "energy_above_hull_meV_per_atom": 68, "band_gap_eV": 0.22, "band_gap_with_spin_orbit_eV": 0.14, "magnetic_order": "none"}, "notes_on_the_results": {"notes": ["In so narrow a gap the coupling may have inverted the bands, which this calculation doesn't check."]}, "run_times": {"this_property": ["HSE06 single point with band energies, 4 runs (6 atoms): from 26 s (60 k-points, bands at 7 k-points) to 43 s (75 k-points, bands at 9 k-points) on 16 vCPUs (Intel Xeon), summing to 2.1 min.", "HSE06+SOC single point with band energies, 4 runs (6 atoms, 60 k-points): from 3.6 min (bands at 4 k-points) to 6.4 min (bands at 14 k-points) on 16 vCPUs (Intel Xeon), summing to 21 min.", "Together these used 6.0 vCPU-hours."]}}